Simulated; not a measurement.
{"formula": "Cs2PuF6", "space_group": "P-3m1", "property": "magnetic ground state among collinear orders", "method": {"name": "r²SCAN", "program": "dft", "known_error": "On compounds of Ce, Yb and the actinides in our tests, it told rightly whether a magnet has a net moment or is an antiferromagnet in 29 of 41, and gave moments to 30 of 43 that have no magnetic order."}, "notes": ["The moments are spins alone, and a site's is that within a sphere whose radius is about 0.4 of its atom's shortest bond.", "The values with spin–orbit coupling rest on a further run, with no atom moved and the spins started along c. All the others leave it out. A small change in an actinide's spin doesn't show that the coupling matters little.", "A partly filled 5f shell has several states in r²SCAN, and a calculation can end in one that is up to 0.1 eV per atom above the lowest, with another gap and another ranking of the magnetic orders.", "The moments on plutonium are the spins alone, without the orbital moment, which opposes the spin and is usually as large or larger. The real moments on plutonium, and their order, may be quite different, or they may vanish.", "r²SCAN puts the filled 5f levels of plutonium too high and the empty ones too low, so the real gap may be much wider than r²SCAN's, as it was by 1.5 to 2 eV in our tests of three dioxides.", "With spin–orbit coupling a gap in r²SCAN is usually too narrow, so it needn't be nearer the real one than the gap without."], "caution": "Some of these results are doubtful; see the notes after them.", "values": {"magnetic_order": "ferromagnetic", "kind_of_order_is_decided_in_this_method": false, "net_moment_μB_per_formula_unit": 4.0, "magnetisation_T": 0.25, "site_moments_μB": {"Pu": 3.51}, "with_spin_orbit": {"sizes_of_spin_moments_μB": {"Pu": 3.36}, "net_spin_moment_μB_per_formula_unit": 3.86}, "without_it_on_the_same_k_points": {"sizes_of_spin_moments_μB": {"Pu": 3.51}, "net_spin_moment_μB_per_formula_unit": 4.0}, "list_of_orders_from_another_structure_or_filling": [{"order": "spins opposed in none of the Pu–Pu pairs at 4.92 Å and 2/3 at 6.60 Å", "energy_meV_per_magnetic_atom": -0.1}, {"order": "spins opposed in all of the Pu–Pu pairs at 4.92 Å and none at 6.60 Å", "energy_meV_per_magnetic_atom": 0.0}, {"order": "spins opposed in all of the Pu–Pu pairs at 4.92 Å and 2/3 at 6.60 Å", "energy_meV_per_magnetic_atom": 0.0}, {"order": "parallel spins", "energy_meV_per_magnetic_atom": 0}]}, "structure": {"cell": {"a": 6.616, "c": 4.917}, "sites": [["Cs", "2d", "1/3", "2/3", 0.2953], ["Pu", "1a", 0, 0, 0], ["F", "6i", 0.1603, 0.8397, 0.7693]], "relaxed_in": "r²SCAN", "starting_structure": "a calculated one, made by putting other elements into a structure from the Materials Project or the Crystallography Open Database and relaxing it with the learned potential PET-OMat"}, "ground_state": {"method": "r²SCAN", "program": "dft", "energy_above_hull_meV_per_atom": 0}, "notes_on_the_results": {"notes": ["By their coarse meshes of k-points, the list's energies can be several meV off.", "The runs in the list of orders had another structure, spin state or filling of the orbitals than the ground state, so their energies don't measure the coupling of its spins.", "The lowest orders that were compared lie within 1 meV per magnetic atom of each other, so in this method the crystal would order only below about 10 K, if at all, unless other pairs of spins couple more strongly.", "The magnetic order is undecided, since the lowest states are too close to rank with confidence. One of them has opposed spins and no net moment, and the values are for another.", "This is the lowest state found from four collinear starts. The list's distances and energies, per Pu, are from rougher runs with fewer k-points, on the structure to which parallel spins first relaxed. With the two compared states relaxed and with the full k-points, the best other state lies within 0.1 meV per Pu of it.", "Parallel spins gain 114 meV per Pu by a distortion that changes the crystal's symmetry, to which an opposed order led, and the comparison allows for that. Much of that gain may come from another filling of the f orbitals, and not from the atoms' moves.", "A distortion to a lower symmetry strains the crystal by up to 0.4% and shifts atoms by up to 0.03 Å, which is averaged out in the structure that is given.", "A run with spin–orbit coupling can settle in several states, so it was started both afresh and from the saved density of a run without the coupling. The start from the density gives the values with the coupling, since it ended 58 meV per Pu atom below the fresh start, which had a gap of 1.61 eV. These starts can't rule out a still lower state. Each run that read the density was on the DFT code, and its time includes a repeat of the run that saved it."]}}